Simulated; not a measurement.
{"formula": "NaAg2AcCl6", "space_group": "R3", "property": "band gap", "method": {"name": "HSE06, without phonons or spin–orbit coupling, but for the values that name the coupling", "program": "dft", "known_error": "In our tests on 80 compounds of Cu or Ag, HSE06 missed the measured gap by 0.35 eV on average, and was usually too narrow."}, "notes": ["The change that spin–orbit coupling makes to the gap is from HSE06 made self-consistent with it."], "structure": {"cell": {"a": 6.957, "c": 19.047}, "sites": [["Na", "3a", 0, 0, 0], ["Ag", "3a", 0, 0, 0.1981], ["Ag", "3a", 0, 0, 0.6932], ["Ac", "3a", 0, 0, 0.499], ["Cl", "9b", 0.0238, 0.6765, 0.2665], ["Cl", "9b", 0.0438, 0.3511, 0.7643]], "relaxed_in": "r²SCAN+rVV10", "starting_structure": "a calculated one from the Alexandria database"}, "values": {"band_gap_eV": 3.96, "gap_type": "direct", "valence_top_at": "Γ", "conduction_bottom_at": "Γ", "least_direct_gap_eV": 3.96, "band_gap_with_spin_orbit_eV": 3.93, "least_direct_gap_with_spin_orbit_eV": 3.93}, "ground_state": {"method": "r²SCAN+rVV10", "program": "dft", "energy_above_hull_meV_per_atom": 87, "band_gap_eV": 2.97, "band_gap_with_spin_orbit_eV": 2.94, "magnetic_order": "none"}, "notes_on_the_results": {"notes": ["The remaining notes are on the crystal's structure and ground state.", "The crystal's relaxation began in space group P1 with 10 atoms in the primitive cell, and ended within 0.03 Å of the higher symmetry of space group R3."]}, "run_times": {"this_property": ["HSE06 single point with band energies (10 atoms, 48 k-points, bands at 3 k-points): 89 s on 16 vCPUs (Intel Xeon).", "HSE06 single point (10 atoms, 3×3×3 k-mesh): 19 s on 16 vCPUs (Intel Xeon).", "HSE06+SOC single point (10 atoms, 3×3×3 k-mesh): 3.8 min on 32 vCPUs (AMD EPYC).", "Together these used 2.5 vCPU-hours."]}}